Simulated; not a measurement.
{"formula": "SrGaSi", "space_group": "P-6m2", "property": "phonon-limited electrical resistivity", "method": {"name": "Harmonic phonons and their coupling to the electrons by linear response in r²SCAN, without spin–orbit coupling, and then the Boltzmann equation, whose result our own script scales to the converged plasma energy", "program": "dft", "known_error": "In our tests it gave 0.35 to 1.6 times the measured resistivities of 37 compounds, and typically 0.85 times."}, "notes": ["The mesh of phonons stands for a supercell 17 Å wide. The electrons' smearing of 0.4 eV, with which the phonons were calculated, can hide a weak charge-density wave. For the sums over the Fermi surface, the phonons and their coupling were interpolated onto a much denser mesh.", "The resistivity that is given without an axis is the inverse of the conductivity's mean over directions, the mean free path is a mean too, and the plasma energy a root mean square.", "In our tests on 20 superconductors, λ in r²SCAN was typically 1.5 times the value inferred from experiment."], "caution": "Some of these results are doubtful; see the notes after them.", "values": {"resistivity_300K_microohm_cm": 210, "resistivity_by_axis_300K_microohm_cm": {"a": 160, "c": 710}, "resistivity_rise_300K_percent_per_K": 0.34, "resistivity_77K_microohm_cm": 53, "resistivity_of_8nm_wire_along_best_of_three_axes_300K_microohm_cm": 170, "current_weighted_mean_free_path_300K_nm": 0.98, "drude_lifetime_300K_fs": 1.3, "electronic_thermal_conductivity_by_wiedemann_franz_300K_W_per_m_K": 3.4, "plasma_energy_eV": 4.1, "plasma_energy_by_axis_eV": {"a": 4.6, "c": 3.0}, "root_mean_square_fermi_speed_1e6_m_per_s": 0.69, "states_of_both_spins_at_fermi_level_per_eV_per_atom": 0.33, "electron_phonon_coupling_lambda": 3.78, "transport_electron_phonon_coupling": 3.42, "phonon_energy_below_which_half_of_the_transport_coupling_lies_meV": 2.1, "phonon_energy_below_which_half_of_the_resistivity_at_77K_lies_meV": 2.0}, "structure": {"cell": {"a": 4.18, "c": 4.73}, "sites": [["Sr", "1a", 0, 0, 0], ["Ga", "1d", "1/3", "2/3", 0.5], ["Si", "1f", "2/3", "1/3", 0.5]], "relaxed_in": "r²SCAN", "starting_structure": "a calculated one from the Materials Project"}, "ground_state": {"method": "r²SCAN", "program": "dft", "energy_above_hull_meV_per_atom": 0, "magnetic_order": "none"}, "notes_on_the_results": {"notes": ["Half of λ_tr comes from phonons under 2.1 meV. Phonons this soft may be real, or too soft. In our test, r²SCAN gave Cd such phonons, and two to three times its measured resistivity.", "In μΩ cm, the resistivity is 1207 times the transport coupling, λ_tr, over the square of the plasma energy in eV, times 0.99 for how fully 300 K excites the phonons, and times 0.88 for the rest: the current favours the states that scatter least, and the bands change within kT of the Fermi level. The rise with temperature and the value at 77 K are by Ziman's formula, which at 77 K lay 10 to 80% above the full Boltzmann equation in our tests.", "The mean free path is so short that a real crystal's resistivity would begin to saturate, below the value given. The wire is a square one along a, the best of three directions at right angles, whose walls scatter every electron diffusely. Wires in other directions may differ: in our two tests on cubic metals, they gave up to 7% more in NiAl, and about twice as much in ReO₃.", "The mean free path isn't scaled to the converged plasma energy, and its convergence with the mesh for the Fermi surface wasn't checked. With an eighth of the points on the mesh for the Fermi surface, the resistivity comes out within 1%, and changes by up to 4% along single directions, and the wire's differs by under 1%. The full mesh's density of states is within 3% of the converged one. There were 4 runs, in which the phonons' mesh, the k-points and the Fermi surface's mesh stood for supercells of the following widths. At 13, 38 and 100 Å, the softest phonons depended much on their interpolation, and λ was 3.44. At 14, 43 and 114 Å, a calculated phonon was imaginary, at 0.4i meV, and λ was 3.18. At 14, 57 and 114 Å, the softest phonons depended much on their interpolation, and λ was 3.35. The run at 17, 67 and 117 Å gave this result. Since another run had very soft or imaginary phonons, the crystal may be nearly unstable, and the result is rougher than usual. Correcting the interpolated phonons on a finer mesh of k-points moves λ by an estimated 25%, so it is rougher than usual.", "Its λ is over 1.3, and one so large is often overstated. In our test, three compounds with one got about two to four times the λ that measurements give. The resistivity rises with λ."]}, "run_times": {"this_property": ["r²SCAN single point (3 atoms, 180 k-points): 8 s on 4 vCPUs (Intel Xeon).", "r²SCAN relaxation (3 atoms, 648 k-points, 4 steps): 7 s on 4 vCPUs (Intel Xeon).", "r²SCAN relaxation (3 atoms, 3,584 k-points, 4 steps): 11 s on 16 vCPUs (Intel Xeon).", "r²SCAN DFPT electron–phonon coupling with its ground state, Boltzmann resistivity and Eliashberg equations, 2 runs (3 atoms): 6.2 min (9×9×9 k-mesh, 3×3×3 q-mesh, 24×24×24 fine k- and q-mesh) and 9.8 min (1,296 k-points, 48-point q-mesh, 24,576-point fine k- and q-mesh) on 16 vCPUs (Intel Xeon).", "r²SCAN DFPT electron–phonon coupling with its ground state, Boltzmann resistivity and Eliashberg equations, 2 runs (3 atoms): 4.5 min (3,072 k-points, 48-point q-mesh, 24,576-point fine k- and q-mesh) and 6.4 min (16×16×16 k-mesh, 4×4×4 q-mesh, 28×28×28 fine k- and q-mesh) on 60 vCPUs (Intel Xeon).", "Together these used 15 vCPU-hours."]}}